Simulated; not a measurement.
{"formula": "NiRhO4", "space_group": "I4_1md", "property": "magnetic ground state among collinear orders", "method": {"name": "r²SCAN+U (U = 2.4 eV on Ni)", "program": "dft", "known_error": "On oxides and halides with a U in our tests, it told rightly whether a magnet has a net moment or is an antiferromagnet in 158 of 184, missed measured ordered moments by 0.3 μB on average, and gave an order to 10 of 11 that really have none. Its competing phases and elements may have used any of our builds. Put on one zero, their energies agreed within 0.13 meV per atom in nine of ten, but about one magnetic run in fifty ended in another state."}, "notes": ["The moments are spins alone, and a site's is that within a sphere whose radius is about 0.4 of its atom's shortest bond.", "A label such as O2 counts that element's sites, in the structure's order.", "The polarisation is averaged over about 0.1 eV.", "Moments that are too large can reverse the polarisation's sign, as they do in iron."], "caution": "Some of these results are doubtful; see the notes after them.", "values": {"magnetic_order": "ferromagnetic", "kind_of_order_is_decided_in_this_method": true, "net_moment_μB_per_formula_unit": 0.77, "magnetisation_T": 0.15, "site_moments_μB": {"Ni": 1.15, "Rh": -0.08, "O2": -0.15}, "spin_polarisation_at_fermi_level_percent": 22, "list_of_orders": [{"order": "parallel spins", "energy_meV_per_magnetic_atom": 0}, {"order": "spins opposed in 1/4 of the Ni–Ni pairs at 3.47 Å", "energy_meV_per_magnetic_atom": 36}, {"order": "spins opposed in all of the Ni–Rh pairs at 2.99 Å, all at 3.08 Å, none at 3.45 Å and half of the Ni–Ni pairs at 3.47 Å", "energy_meV_per_magnetic_atom": 67}]}, "structure": {"cell": {"a": 6.234, "c": 6.061}, "sites": [["Ni", "4a", 0, 0, 0], ["Rh", "4a", 0, 0, 0.4926], ["O", "8b", 0, 0.1958, 0.7437], ["O", "8b", 0, 0.197, 0.2452]], "relaxed_in": "r²SCAN+U (U = 2.4 eV on Ni)", "starting_structure": "a calculated one from the Alexandria database"}, "ground_state": {"method": "r²SCAN+U", "program": "dft", "energy_above_hull_meV_per_atom": 83}, "notes_on_the_results": {"notes": ["By their coarse meshes of k-points, the list's energies can be several meV off.", "This is the lowest state found from 12 collinear starts. The list's distances and energies, per Ni, are from rougher runs with fewer k-points, on the structure relaxed from parallel spins. With the two compared states relaxed and with the full k-points, the best other state lies 32 meV per Ni higher. The list leaves out further states, from +72 up.", "The electrons with a U may settle in several states, and this is the lowest that a search found in this cell.", "The crystal comes out as a metal with its U, which suits insulators: a U favours moments, and an order of charges or orbitals that would open a gap can be missed."]}}